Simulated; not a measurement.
{"formula": "Ba2VH6", "space_group": "Fm-3m", "property": "magnetic ground state among collinear orders", "method": {"name": "r²SCAN", "program": "dft", "known_error": "On insulators without a U in our tests, it told rightly whether a magnet has a net moment or is an antiferromagnet in 124 of 135, missed measured ordered moments by 0.4 μB on average, and gave an order to 9 of 22 that really have none. Its competing phases and elements may have used any of our builds. Put on one zero, their energies agreed within 0.13 meV per atom in nine of ten, but about one magnetic run in fifty ended in another state."}, "notes": ["The moments are spins alone, and a site's is that within a sphere whose radius is about 0.4 of its atom's shortest bond."], "caution": "Some of these results are doubtful; see the notes after them.", "values": {"magnetic_order": "antiferromagnetic", "kind_of_order_is_decided_in_this_method": true, "net_moment_μB_per_formula_unit": 0.0, "site_moments_μB": {"V": [1.7, -1.7]}, "list_of_orders": [{"order": "the ground state's order (spins opposed in 2/3 of the V–V pairs at 5.73 Å)", "energy_meV_per_magnetic_atom": -11.9}, {"order": "spins opposed in half of the V–V pairs at 5.73 Å", "energy_meV_per_magnetic_atom": -9.0}, {"order": "parallel spins", "energy_meV_per_magnetic_atom": 0}, {"order": "no moments", "energy_meV_per_magnetic_atom": 1990}]}, "structure": {"cell": {"a": 8.101}, "sites": [["Ba", "8c", 0.25, 0.25, 0.25], ["V", "4a", 0, 0, 0], ["H", "24e", 0.2277, 0, 0]], "relaxed_in": "r²SCAN", "starting_structure": "a calculated one, made by putting other elements into a structure from the Materials Project or the Crystallography Open Database and relaxing it with the learned potential PET-OMat"}, "ground_state": {"method": "r²SCAN", "program": "dft", "energy_above_hull_meV_per_atom": 0}, "notes_on_the_results": {"notes": ["By their coarse meshes of k-points, the list's energies can be several meV off.", "Spins are opposed in 2/3 of the V–V pairs at 5.73 Å and in none at 8.10 Å. The spins form alternating (100) layers, 4.1 Å apart.", "This is the lowest state found from four collinear starts. The list's distances and energies, per V, are from rougher runs with fewer k-points, on the structure relaxed from parallel spins. With the full k-points, and relaxed only where that promised a gain, this state lies 11.5 meV per V below parallel spins. Relaxing this order promised next to no gain, so its structure is the one to which the parallel start relaxed. In the list, the state at +1990 is a metal.", "Without a U, the gap in r²SCAN of a compound with moments on an open d shell can be several times too narrow."]}}